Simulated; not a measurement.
{"formula": "PtBi2", "space_group": "Pbca", "property": "orbital make-up of the electronic states", "method": {"name": "r²SCAN+rVV10, with Löwdin's projections of the states", "program": "our DFT code", "known_error": "In our tests on 61 crystals, our DFT code and VASP agreed within 0.05 eV on a centre and 1 point on a share nine times in ten, but another choice of orbitals often changes a share by 10 to 60% of itself, and typically moves a centre by 0.1 eV, or by 0.3 for an early metal's d and 0.7 for a metal's p."}, "notes": ["Our DFT code projects the states on free atoms' orbitals, made orthogonal by Löwdin's method, and our own script averages over energy, so counts and shares are approximate.", "A shell's centre is the mean energy of the middle 80% of its filled states, over all its element's atoms, and its marks are the means around their 10% and 90% points. Its count includes its share of the bonds, so a formally empty shell has one too.", "Energies are from the Fermi level, and states are counted down to −12 eV, or −17 for Bi 6s and Bi 6p. A shell may have gaps between its marks, so its centre is a mean and needn't be a level. Weight in a distant band can pull a mark far out, and the centre too.", "Densities of states are of both spins, and are converged to about 5%, except beside narrow peaks and in dips. Those at the Fermi level are averaged over about 0.1 eV, so beside a steep edge they take in its tail.", "The rest of the states lies in shells that aren't named, such as most elements' outer s, or in no orbital, as between the atoms. Most metals' empty p shells aren't projected on, so their neighbours' counts and shares take in part of that weight.", "These states are calculated without spin–orbit coupling, which would split Bi 6p and Pt 5d."], "structure": {"cell": {"a": 6.764, "b": 6.84, "c": 13.428}, "sites": [["Pt", "8c", 0.0028, 0.1651, 0.1295], ["Bi", "8c", 0.1271, 0.5372, 0.1851], ["Bi", "8c", 0.1397, 0.1946, 0.9351]], "relaxed_in": "r²SCAN+rVV10", "starting_structure": "a calculated one from the Materials Project"}, "values": {"filled_shells": {"Pt 5d": {"electrons_per_atom": 9.0, "centre_eV": -3.64, "lower_mark_eV": -5.0, "upper_mark_eV": -2.2}, "Bi 6s": {"electrons_per_atom": 1.8, "centre_eV": -11.1, "lower_mark_eV": -12.6, "upper_mark_eV": -6.0}, "Bi 6p": {"electrons_per_atom": 3.1, "centre_eV": -3.16, "lower_mark_eV": -6.5, "upper_mark_eV": -0.7}}, "states_at_the_fermi_level_per_eV_per_atom": 0.23, "mean_states_per_eV_per_atom_in_ranges_from_the_fermi_level": {"−1.5 to 0 eV": 0.52, "−0.3 to 0 eV": 0.26, "0 to 0.3 eV": 0.24, "0 to 1.5 eV": 0.38}, "shares_at_the_fermi_level_percent": {"Bi 6p": 65, "Pt 5d": 19, "Bi 6s": 9, "the rest": 6}, "states_at_the_fermi_level_per_eV_per_atom_of_its_element": {"Pt 5d": 0.13, "Bi 6s": 0.032, "Bi 6p": 0.22}}, "ground_state": {"method": "r²SCAN+rVV10", "program": "our DFT code", "energy_above_hull_meV_per_atom": 0, "magnetic_order": "none"}, "notes_on_the_results": {"notes": ["Within 1.5 eV of the Fermi level the density of states, per eV and atom and averaged over about 0.1 eV, is highest (0.73) at −1.45 eV. Within 1.5 eV of the Fermi level it is lowest (0.22) at +0.05 eV."]}, "run_times": {"this_property": ["Our DFT code, r²SCAN+rVV10 single point with density of states (24 atoms, 90 k-points, 500-point k-mesh for the density of states): 2.3 min on 16 vCPUs (AMD EPYC)."]}}